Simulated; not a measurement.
{"formula": "ZrTiIr2Sb2", "space_group": "Pm", "property": "relaxed structure and formation energy", "method": {"name": "r²SCAN", "program": "our DFT code", "known_error": "On compounds other than oxides and halides in our tests, it missed measured formation enthalpies by 0.06 eV per atom and volumes by 1.6% on average. Its competing phases and elements may have used any of our builds. Put on one zero, their energies agreed within 0.13 meV per atom in nine of ten, but about one magnetic run in fifty ended in another state."}, "notes": ["A learned potential took the relaxation's first steps, and DFT finished it. No distortion of lower symmetry was looked for, except any that an order of spins or orbitals brings, so the crystal may be unstable against one.", "The values with spin–orbit coupling rest on a further run, with no atom moved. All the others leave it out. In our tests on six compounds, our DFT code and VASP differed by 0.01 eV per atom on average in the coupling's effect on the formation energy.", "The hull is built from a list of measured and predicted phases of these elements, in the same method. Most of those were relaxed by a learned potential and then loosely by DFT, which in a few left the potential's cell as it was.", "In our tests the cohesive energies of 22 transition metals missed by 0.4 eV per atom on average, and a compound carries its elements' errors in proportion.", "A label such as Zr1 counts that element's sites, in the structure's order.", "Our list of phases has no other structure of this formula, so none was compared.", "The gap in r²SCAN is typically 20 to 30% too narrow, by our tests.", "With spin–orbit coupling a gap in r²SCAN is usually too narrow, so it needn't be nearer the real one than the gap without."], "caution": "Some of these results are doubtful; see the notes after them.", "structure": {"cell": {"a": 8.819, "b": 4.411, "c": 13.226, "beta": 109.46}, "sites": [["Zr", "1a", 0, 0, 0], ["Zr", "1a", 0.2511, 0, 0.4985], ["Zr", "1a", 0.5016, 0, -0.0001], ["Zr", "1b", 0.1245, 0.5, 0.7482], ["Ti", "1a", 0.7476, 0, 0.4962], ["Ti", "1b", 0.3769, 0.5, 0.2499], ["Ti", "1b", 0.6246, 0.5, 0.7461], ["Ti", "1b", 0.8746, 0.5, 0.2501], ["Ir", "1a", 0.1871, 0, 0.8744], ["Ir", "1a", 0.441, 0, 0.3713], ["Ir", "1a", 0.6868, 0, 0.8693], ["Ir", "1a", 0.9323, 0, 0.3726], ["Ir", "1b", 0.0644, 0.5, 0.1301], ["Ir", "1b", 0.3196, 0.5, 0.6249], ["Ir", "1b", 0.5667, 0.5, 0.1292], ["Ir", "1b", 0.806, 0.5, 0.6193], ["Sb", "1a", 0.1257, 0, 0.2513], ["Sb", "1a", 0.3784, 0, 0.7487], ["Sb", "1a", 0.6266, 0, 0.2504], ["Sb", "1a", 0.8695, 0, 0.744], ["Sb", "1b", 0.2521, 0.5, 0.0035], ["Sb", "1b", 0.5017, 0.5, 0.4954], ["Sb", "1b", 0.7507, 0.5, 0.9987], ["Sb", "1b", 0.9957, 0.5, 0.4966]], "relaxed_in": "r²SCAN", "before_relaxation": {"source": "a calculated one from the Open Quantum Materials Database", "space_group": "Pm", "cell": {"a": 8.865, "b": 4.434, "c": 13.296, "beta": 109.46}, "sites": [["Zr", "1a", 0, 0, 0], ["Zr", "1a", 0.2509, 0, 0.4983], ["Zr", "1a", 0.5016, 0, 0.0001], ["Zr", "1b", 0.1243, 0.5, 0.7479], ["Ti", "1a", 0.7475, 0, 0.4965], ["Ti", "1b", 0.3771, 0.5, 0.2501], ["Ti", "1b", 0.6246, 0.5, 0.7464], ["Ti", "1b", 0.8746, 0.5, 0.25], ["Ir", "1a", 0.187, 0, 0.8742], ["Ir", "1a", 0.4414, 0, 0.3716], ["Ir", "1a", 0.6866, 0, 0.8694], ["Ir", "1a", 0.9321, 0, 0.3724], ["Ir", "1b", 0.0646, 0.5, 0.1302], ["Ir", "1b", 0.3197, 0.5, 0.6247], ["Ir", "1b", 0.5668, 0.5, 0.1295], ["Ir", "1b", 0.8058, 0.5, 0.6195], ["Sb", "1a", 0.1262, 0, 0.2513], ["Sb", "1a", 0.3784, 0, 0.7486], ["Sb", "1a", 0.6265, 0, 0.2506], ["Sb", "1a", 0.8693, 0, 0.744], ["Sb", "1b", 0.2523, 0.5, 0.0035], ["Sb", "1b", 0.5018, 0.5, 0.4954], ["Sb", "1b", 0.7507, 0.5, 0.9989], ["Sb", "1b", 0.9951, 0.5, 0.4964]]}}, "values": {"formation_energy_eV_per_atom": -1.01, "energy_above_hull_meV_per_atom": 12, "cohesive_energy_eV_per_atom": 5.96, "band_gap_eV": 1.21, "gap_is_direct": false, "least_direct_gap_eV": 1.29, "density_g_per_cm3": 10.5, "volume_Å3_per_atom": 20.21, "magnetic_order": "none", "formation_energy_with_spin_orbit_eV_per_atom": -0.998, "band_gap_with_spin_orbit_eV": 1.07, "least_direct_gap_with_spin_orbit_eV": 1.15, "dimensions_of_bonding": 3, "is_polar": true, "nearest_neighbours_Å": {"Ti–Ir": 2.63, "Ir–Sb": 2.64, "Zr–Ir": 2.7}, "neighbours": {"Zr1, Zr2, Zr3 and Zr4": "4 Ir at 2.70 to 2.76 Å and 6 Sb at 3.08 to 3.19 Å", "Ti1, Ti2, Ti3 and Ti4": "4 Ir at 2.63 to 2.69 Å and 6 Sb at 3.06 to 3.15 Å", "Ir1": "4 Zr (1 at 2.70, 2 at 2.71 and 1 at 2.72 Å) and 4 Sb (2 at 2.73, 1 at 2.74 and 1 at 2.76 Å)", "Ir2, Ir4 and Ir8": "4 Sb at 2.64 to 2.70 Å, 3 Ti at 2.66 to 2.69 Å and 1 Zr at 2.74 to 2.76 Å", "Ir3, Ir5 and Ir7": "4 Sb at 2.66 to 2.73 Å, 2 Ti at 2.65 to 2.69 Å and 2 Zr at 2.73 to 2.74 Å", "Ir6": "1 Ti at 2.63 Å, 4 Sb (2 at 2.69, 1 at 2.71 and 1 at 2.79 Å) and 3 Zr (2 at 2.71 and 1 at 2.74 Å)", "Sb1 and Sb6": "4 Ir at 2.64 to 2.71 Å, 2 Zr at 3.08 to 3.13 Å and 4 Ti at 3.06 to 3.13 Å", "Sb2": "4 Ir (1 at 2.66, 2 at 2.69 and 1 at 2.74 Å), 2 Ti at 3.10 Å and 4 Zr (1 at 3.12, 1 at 3.13 and 2 at 3.14 Å)", "Sb3": "4 Ir (2 at 2.64 and 2 at 2.67 Å), 5 Ti (1 at 3.07, 2 at 3.11 and 2 at 3.12 Å) and 1 Zr at 3.12 Å", "Sb4 and Sb8": "4 Ir at 2.67 to 2.79 Å, 3 Ti at 3.07 to 3.11 Å and 3 Zr at 3.14 to 3.19 Å", "Sb5": "4 Ir (2 at 2.72 and 2 at 2.73 Å), 1 Ti at 3.07 Å and 5 Zr (2 at 3.12, 2 at 3.13 and 1 at 3.18 Å)", "Sb7": "4 Ir at 2.73 Å, 4 Zr (2 at 3.11 and 2 at 3.12 Å) and 2 Ti at 3.14 and 3.15 Å"}, "lowest_mixture_of_other_formulas": [{"formula": "TiIrSb", "space_group": "F-43m", "share_of_atoms": 0.5, "formation_energy_eV_per_atom": -0.937, "structure_is_by_analogy": true}, {"formula": "ZrIrSb", "space_group": "F-43m", "share_of_atoms": 0.5, "formation_energy_eV_per_atom": -1.108, "structure_is_by_analogy": true}], "energy_above_that_mixture_meV_per_atom": 12}, "notes_on_the_results": {"notes": ["The formation energy is relative to ω-Zr (lower in r²SCAN than its usual form), ω-Ti (lower in r²SCAN than its usual form), fcc Ir and rhombohedral Sb.", "No moments survive from a start with parallel spins.", "The band gap is indirect, from Γ to the zone-boundary point k = (0, 0.5, 0.5). The least direct gap lies at Γ. Here k is in the reciprocal axes of the conventional cell.", "Its band edges weren't searched for again with spin–orbit coupling, so its gap with that may be too wide."]}, "run_times": {"relaxation_and_ground_state": ["The learned potential PET-MAD, first guess at the structure, which DFT may not use (24 atoms): 15 s on 4 vCPUs (AMD EPYC).", "Our DFT code, r²SCAN single point, 2 runs (24 atoms, 18 k-points): 25 s and 81 s (spin-polarised) on 4 vCPUs (AMD EPYC).", "Our DFT code, r²SCAN single point (24 atoms, 72 k-points): 25 s on 16 vCPUs (AMD EPYC).", "Our DFT code, r²SCAN relaxation (24 atoms, 18 k-points, 5 steps): 19 s on 16 vCPUs (AMD EPYC).", "Our DFT code, r²SCAN single point with band energies, 2 runs (24 atoms, 18 k-points): 18 s (bands at 21 k-points) and 39 s (bands at 72 k-points) on 16 vCPUs (AMD EPYC).", "Our DFT code, r²SCAN+SOC single point with band energies (24 atoms, 18 k-points, bands at 13 k-points): 49 s on 16 vCPUs (AMD EPYC).", "Together these used 48 vCPU-minutes."]}}